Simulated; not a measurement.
{"formula": "TiFeH", "space_group": "Pmma", "property": "surface energy and work function", "of": {"face": "(1 0 1)", "terminations": ["H, with Fe at 0.13 Å beneath it as cut", "Fe, with Ti2H at 1.43 Å beneath it as cut"]}, "method": {"name": "r²SCAN on a slab", "program": "dft", "known_error": "In our r²SCAN tests on four faces of Fe and Ni, work functions were 0.25 to 1.0 eV too low, and Fe's mean surface energy matched measurement; other magnets' are untested."}, "notes": ["The slab was started in the crystal's magnetic order, and no other was tried at the face.", "The surface stress is rough: in our test on one face of a metal, it went from 0.8 to 1.9 N/m with the mesh and the thickness.", "The moments are sizes, for each element's outermost atoms, however deep those lie. Each is within a sphere whose radius is about 0.4 of its atom's shortest bond, so a change in that bond at the face changes the value by that alone.", "The cut breaks 42.7 Ti–Fe (2.66 to 2.85 Å), 16.0 Fe–H (1.70 Å), 10.7 Ti–H (2.17 Å), 10.7 Ti–Ti (3.10 to 3.15 Å) and 5.3 Fe–Fe (2.87 Å) bonds per nm², for the two new faces together.", "The slab's two sides differ, so its energy and stress are their means, and any pair of numbers is in the order of the terminations.", "The slab is bare and stoichiometric. A learned potential (PET-OMat) chose its cut and starting positions, from which r²SCAN relaxed it, with its middle held. A reconstruction may have been missed, and no other thickness was tried.", "The remaining notes are on the crystal's structure and ground state.", "r²SCAN can give a metal moments that are too large, or that the real one lacks, and can choose the wrong order."], "structure": {"cell": {"a": 4.392, "b": 2.996, "c": 4.451}, "sites": [["Ti", "2e", 0.25, 0, 0.2534], ["Fe", "2f", 0.25, 0.5, 0.7084], ["H", "2b", 0, 0.5, 0]], "relaxed_in": "r²SCAN", "starting_structure": "a calculated one from the Materials Project", "slab": {"atoms": 24, "thickness_A": 12.5, "surface_cell": {"a": 3.0, "b": 6.25, "gamma": 90.0}}}, "values": {"mean_surface_energy_J_per_m2": 2.22, "work_function_eV": [4.09, 3.95], "mean_tensile_surface_stress_averaged_over_directions_N_per_m": 1.0, "outer_atoms_move_out_from_slab_middle_A": [{"H": -0.17}, {"Fe": -0.06}], "moment_within_spheres_of_topmost_atoms_μB": [{"Fe": 2.46, "Ti": 0.58}, {"Fe": 2.87, "Ti": 0.71}], "their_moment_within_spheres_in_the_crystal_μB": [{"Fe": 1.61, "Ti": 0.5}, {"Fe": 1.61, "Ti": 0.5}]}, "ground_state": {"method": "r²SCAN", "program": "dft", "energy_above_hull_meV_per_atom": 124, "magnetic_order": "ferromagnetic"}, "notes_on_the_results": {"notes": ["Another cut of this face gives 2.22 J/m².", "Another cut of this face gives 2.49 J/m²."]}, "run_times": {"this_property": ["The learned potential PET-OMat, first guess at the structure, which DFT may not use (6 atoms): 12 s on 4 vCPUs (AMD EPYC).", "The learned potential PET-OMat, screening and relaxations of candidate slabs, 3 runs (at most 96 atoms): from 32 s (1 face) to 5.2 min (12 faces) on 16 vCPUs, summing to 6.5 min.", "r²SCAN relaxation in a fixed cell, 7 runs (spin-polarised, cell with vacuum): from 37 s (18 atoms, 117 k-points, 6 steps) to 1.8 min (48 atoms, 39 k-points, 6 steps) on 16 vCPUs (AMD EPYC), summing to 9.3 min.", "r²SCAN single point, 12 runs (spin-polarised): from 16 s (6 atoms, 3,705 k-points) to 2.3 min (48 atoms, 95 k-points, cell with vacuum) on 16 vCPUs (AMD EPYC), summing to 12 min.", "Together these used 7.4 vCPU-hours.", "These runs were for 7 cuts of its faces together."]}}